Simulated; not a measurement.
{"formula": "LuY15O24", "space_group": "C2", "property": "spontaneous polarisation and its reversal", "method": {"name": "r²SCAN, by the Berry phase along a path from a relaxed non-polar structure, at 0 K", "program": "The DFT code, with our own scripts for that structure, the path, the branch and the barrier", "known_error": "In our tests on 22 ferroelectric phases, the polarisation at 0 K was typically 28% from the one measured at finite temperature and usually too high, by half or more in all five with barriers under 5 meV per atom. At worst it was 6.6 times the measured one in SrBi₂Ta₂O₉ and 3.5 times in Sn₂P₂S₆, or 1.9 and 2.3 times other published values, which we took up only after seeing those misses. No measurement tests the barrier or the field."}, "notes": ["The polarisation by this route is the change from the reference, a non-polar structure halfway to the reversed crystal, on the one branch that the Berry phase follows over 7 points of a path from there to the crystal, which are interpolated and not relaxed. It is the charge that this route carries, and one that moves other atoms, or turns whole molecules, can give another size or the opposite sign.", "The reference was relaxed with its symmetry held, and is given with its own axes, origin and order of sites.", "The shifts of the crystal's sites run from the reference to the crystal, and are measured from the mean of the O atoms.", "The reference is the top of the path. Another route could be easier.", "The ideal field comes from the path's steepest slope of the energy against the polarisation, with the whole crystal turning over at once. Real crystals switch at far lower fields, by moving the walls between domains, if they don't break down first.", "Of four far references that were found, DFT was given only the two that a learned potential, PET-OMat, chose after relaxing each itself. No value here is the potential's.", "References were sought only in the crystal's primitive cell. An antipolar order that needs a larger cell wasn't tried, and could lie far lower, even below the crystal.", "The remaining notes are on the crystal's structure and ground state.", "The gap in r²SCAN is typically 20 to 30% too narrow, by our tests."], "caution": "Some of these results are doubtful; see the notes after them.", "structure": {"cell": {"a": 14.973, "b": 10.594, "c": 10.593, "beta": 134.95}, "sites": [["Lu", "2a", 0, 0.0005, 0], ["Y", "2a", 0, 0.4996, 0], ["Y", "2b", 0, 0.4345, 0.5], ["Y", "2b", 0, 0.9348, 0.5], ["Y", "4c", 0.0001, 0.2166, 0.2495], ["Y", "4c", 0.0008, 0.7181, 0.25], ["Y", "4c", 0.2169, 0.9677, 0.9676], ["Y", "4c", 0.218, 0.467, 0.4684], ["Y", "4c", 0.2496, 0.2166, 0.2816], ["Y", "4c", 0.2494, 0.7179, 0.2168], ["O", "4c", 0.0964, 0.8492, 0.9893], ["O", "4c", 0.0985, 0.0874, 0.7078], ["O", "4c", 0.0985, 0.3469, 0.2077], ["O", "4c", 0.0985, 0.5874, 0.4892], ["O", "4c", 0.1284, 0.0741, 0.2777], ["O", "4c", 0.1302, 0.358, 0.7821], ["O", "4c", 0.1298, 0.5773, 0.9779], ["O", "4c", 0.1301, 0.858, 0.479], ["O", "4c", 0.139, 0.1182, 0.0201], ["O", "4c", 0.1407, 0.315, 0.5203], ["O", "4c", 0.1413, 0.6185, 0.2615], ["O", "4c", 0.1411, 0.8153, 0.7622]], "relaxed_in": "r²SCAN", "starting_structure": "a guess, made by putting other elements into another crystal's structure, and relaxing or resizing it with learned potentials"}, "values": {"spontaneous_polarisation_μC_per_cm2": null, "switching_barrier_upper_bound_meV_per_atom": 161, "polar_well_depth_upper_bound_meV_per_atom": 123, "ideal_switching_field_upper_bound_MV_per_cm": 62.0, "polarisation_by_this_route_μC_per_cm2": 56.9, "its_components_along_the_axes_μC_per_cm2": {"b": -57.0}, "quanta_between_branches_μC_per_cm2": {"b": 28.5}, "shifts_along_the_polarisation_Å": {"Lu": 0.09, "Y1": 0.1, "Y2": 0.35, "Y3": 1.22, "Y4": 0.67, "Y5": 0.63, "Y6": 0.44, "Y7": 0.44, "Y8": 0.24, "Y9": 0.21, "O1": 0.11, "O2": 0.28, "O3": 0.13, "O4": 0.2, "O5": -0.69, "O6": 0.49, "O7": -0.73, "O8": 0.57, "O9": 0.43, "O10": -0.6, "O11": 0.42, "O12": -0.6}, "reference_band_gap_eV": 3.92, "reference_energy_above_the_crystal_meV_per_atom": 161, "reference_structure": {"space_group": "F222", "cell": {"a": 9.337, "b": 15.737, "c": 16.022}, "sites": [["Lu", "4a", 0, 0, 0], ["Y", "4b", 0, 0, 0.5], ["Y", "8f", 0, 0.2264, 0], ["Y", "8g", 0, 0, 0.2699], ["Y", "8j", 0.0413, 0.25, 0.25], ["Y", "16k", 0.2294, 0.1353, 0.3909], ["Y", "16k", 0.2307, 0.1198, 0.8632], ["O", "8f", 0, 0.3643, 0], ["O", "8g", 0, 0, 0.1362], ["O", "8h", 0.25, 0.25, 0.5963], ["O", "8i", 0.25, 0.1458, 0.25], ["O", "16k", 0.0973, 0.1328, 0.7424], ["O", "16k", 0.1049, 0.2418, 0.1204], ["O", "16k", 0.1498, 0.0038, 0.3791], ["O", "16k", 0.1496, 0.1098, 0.9947]]}}, "ground_state": {"method": "r²SCAN", "program": "dft", "energy_above_hull_meV_per_atom": 1, "magnetic_order": "none"}, "notes_on_the_results": {"notes": ["The polarisation is given as this route's and not as the crystal's, since another route gives a different one, and might be the easier if the paths were relaxed.", "The path has a gap at every point that was calculated.", "Another reference, in space group I-4, lies 123 meV per atom above the crystal, so the polar well is at most that deep. Its unrelaxed path's barrier is 162 meV per atom. By that route the polarisation would be 57.2 μC/cm² along +b, since other atoms end in other places, and so more or less charge is carried across the crystal.", "The search went on to far references, which take a large shear, or a shift of over 1.2 Å for some atom or 0.56 Å as a root mean square. Their paths' values are printed only for comparison, since a real crystal may well not switch by so long a route.", "A far one, in space group F222, lies 308 meV per atom above the crystal. Its unrelaxed path's barrier is 308 meV per atom, and it carries 14.4 μC/cm².", "A far one, in space group I-42m, lies 257 meV per atom above the crystal. Its unrelaxed path's barrier is 505 meV per atom, and it carries 42.7 μC/cm²."]}, "run_times": {"this_property": ["r²SCAN relaxation, 13 runs (40 atoms): from 11 s (18 k-points, 2 steps) to 52 s (3×3×3 k-mesh, 11 steps) on 16 vCPUs, summing to 5.9 min.", "r²SCAN single point, 5 runs (40 atoms, 4×4×4 k-mesh): 18 to 31 s each on 16 vCPUs (AMD EPYC), summing to 2.1 min.", "r²SCAN single point with band energies, 9 runs (40 atoms): from 19 s (3×3×3 k-mesh, bands at 6 k-points) to 47 s (16 k-points, bands at 48 k-points) on 16 vCPUs (AMD EPYC), summing to 4.6 min.", "r²SCAN single point with Berry-phase polarisation, 4 runs (40 atoms, 3×3×3 k-mesh): 2.8 to 3.5 min each on 4 vCPUs (AMD EPYC), summing to 13 min.", "r²SCAN single point with Berry-phase polarisation, 29 runs (40 atoms, 3×3×3 k-mesh): 92 s to 2.5 min each on 16 vCPUs, summing to 56 min.", "The learned potential PET-OMat, screening of polarisation-switching paths (40 atoms, 4 paths): 29 s on 4 vCPUs (AMD EPYC).", "Together these used 19 vCPU-hours."]}}